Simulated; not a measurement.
{"series": "Core levels after a step on Ru(0001), with a quarter layer of O in hcp hollows (2×2): HY dissociates at a bond to H", "what_changes": "the molecule HY", "about": "These values are gathered from the members' own records, and the series may have further members that aren't given here. A pair of members is compared in the methods that have both. The methods disagree on it if two put it in opposite orders, each by more than any stated margin, and it's otherwise too close to tell if one is within that margin. Signs are counted likewise. A percentage is null where the mean size is within the margin. Agreement between methods doesn't show that they're right.", "quantities": [{"quantity": "shift from the substrate's own line, of a surface atom that the species has changed, in eV", "methods_and_checks": ["Plane-wave PAW DFT in VASP 6.6.1, as the difference of total energies with and without a core hole, corrected on a surface for the hole's periodic images. Each functional takes the same structure, which r²SCAN+rVV10 in our DFT code relaxed, mostly from a learned potential's proposal. Each element's binding energies are tied to one measured line, so the functionals' agreement on their size shows little, and it's their changes between members that test them. The runs have a frozen core, and on our test molecules r²SCAN's 2p shifts of Al, Si, P and S were on average 6 to 7% larger than all-electron PySCF's, by up to 0.6 eV, and some metals' were off by as large a share or more. A small shift whose initial- and final-state parts nearly cancel can be off by a larger one. A member with unlike atoms of an element gives the sort that its note names. Unless the quantity names an element, that atom can be of another element from one member to the next, as the one that binds comes first. Outside metals each face has its own zero, its vacuum level, so a change of binding energy between faces includes that of their potentials, and spectra wouldn't show it as it stands. Members can differ in their site and coverage, and their own records have the known errors."], "members": [{"member": "H₂", "note": "3d5/2 of surface Ru bonded to 2 H and 9 Ru", "r²SCAN": -0.45, "RPBE": -0.42, "PBEsol": -0.43}, {"member": "H₂O", "note": "3d5/2 of surface Ru bonded to 9 Ru, and to O of the species", "r²SCAN": -0.22, "RPBE": -0.21, "PBEsol": -0.19}, {"member": "H₂S", "note": "3d5/2 of surface Ru bonded to 9 Ru, and to S of the species", "r²SCAN": -0.32, "RPBE": -0.29, "PBEsol": -0.28}, {"member": "MeOH", "note": "3d5/2 of surface Ru bonded to 9 Ru, and to O of the species", "r²SCAN": -0.31, "RPBE": -0.29, "PBEsol": -0.27}, {"member": "NH₃", "note": "3d5/2 of surface Ru bonded to 9 Ru, and to N of the species", "r²SCAN": -0.21, "RPBE": -0.19, "PBEsol": -0.18}, {"member": "N₂H₄", "note": "3d5/2 of surface Ru bonded to O and 9 Ru, and to N of the species", "r²SCAN": 0.33, "RPBE": 0.31, "PBEsol": 0.32}], "agreement": {"margin": 0.1, "all methods": {"on_each_member's_sign": {"agree": 6, "disagree": 0}, "on_each_pair's_order": {"agree": 9, "disagree": 0, "too_close_to_tell": 6}}, "RPBE against r²SCAN": {"on_each_member's_sign": {"agree": 6, "disagree": 0}, "on_each_pair's_order": {"agree": 9, "disagree": 0, "too_close_to_tell": 6}, "mean_difference": 0.015, "mean_absolute_difference_as_percent_of_the_mean_size": 7.1, "mean_absolute_difference_in_changes_between_members_as_percent_of_their_mean_size": 7.2}, "PBEsol against r²SCAN": {"on_each_member's_sign": {"agree": 6, "disagree": 0}, "on_each_pair's_order": {"agree": 9, "disagree": 0, "too_close_to_tell": 6}, "mean_difference": 0.025, "mean_absolute_difference_as_percent_of_the_mean_size": 9.2, "mean_absolute_difference_in_changes_between_members_as_percent_of_their_mean_size": 7.2}}}, {"quantity": "O 1s binding energy from the Fermi level, in eV", "methods_and_checks": ["Plane-wave PAW DFT in VASP 6.6.1, as the difference of total energies with and without a core hole, corrected on a surface for the hole's periodic images. Each functional takes the same structure, which r²SCAN+rVV10 in our DFT code relaxed, mostly from a learned potential's proposal. Each element's binding energies are tied to one measured line, so the functionals' agreement on their size shows little, and it's their changes between members that test them. The runs have a frozen core, and on our test molecules r²SCAN's 2p shifts of Al, Si, P and S were on average 6 to 7% larger than all-electron PySCF's, by up to 0.6 eV, and some metals' were off by as large a share or more. A small shift whose initial- and final-state parts nearly cancel can be off by a larger one. A member with unlike atoms of an element gives the sort that its note names. Unless the quantity names an element, that atom can be of another element from one member to the next, as the one that binds comes first. Outside metals each face has its own zero, its vacuum level, so a change of binding energy between faces includes that of their potentials, and spectra wouldn't show it as it stands. Members can differ in their site and coverage, and their own records have the known errors."], "members": [{"member": "H₂O", "note": "1s of O in OH, bonded to H, and to 2 Ru of the surface", "r²SCAN": 530.77, "RPBE": 530.84, "PBEsol": 530.98}, {"member": "MeOH", "note": "1s of O in CH3O, bonded to C, and to 3 Ru of the surface", "r²SCAN": 531.36, "RPBE": 531.44, "PBEsol": 531.66}], "agreement": {"margin": 0.1, "all methods": {"on_each_member's_sign": {"agree": 2, "disagree": 0}, "on_each_pair's_order": {"agree": 1, "disagree": 0}}, "RPBE against r²SCAN": {"on_each_member's_sign": {"agree": 2, "disagree": 0}, "on_each_pair's_order": {"agree": 1, "disagree": 0}, "mean_difference": 0.075, "mean_absolute_difference_as_percent_of_the_mean_size": 0.0, "mean_absolute_difference_in_changes_between_members_as_percent_of_their_mean_size": 1.7}, "PBEsol against r²SCAN": {"on_each_member's_sign": {"agree": 2, "disagree": 0}, "on_each_pair's_order": {"agree": 1, "disagree": 0}, "mean_difference": 0.255, "mean_absolute_difference_as_percent_of_the_mean_size": 0.0, "mean_absolute_difference_in_changes_between_members_as_percent_of_their_mean_size": 15.3}}}, {"quantity": "N 1s binding energy from the Fermi level, in eV", "methods_and_checks": ["Plane-wave PAW DFT in VASP 6.6.1, as the difference of total energies with and without a core hole, corrected on a surface for the hole's periodic images. Each functional takes the same structure, which r²SCAN+rVV10 in our DFT code relaxed, mostly from a learned potential's proposal. Each element's binding energies are tied to one measured line, so the functionals' agreement on their size shows little, and it's their changes between members that test them. The runs have a frozen core, and on our test molecules r²SCAN's 2p shifts of Al, Si, P and S were on average 6 to 7% larger than all-electron PySCF's, by up to 0.6 eV, and some metals' were off by as large a share or more. A small shift whose initial- and final-state parts nearly cancel can be off by a larger one. A member with unlike atoms of an element gives the sort that its note names. Unless the quantity names an element, that atom can be of another element from one member to the next, as the one that binds comes first. Outside metals each face has its own zero, its vacuum level, so a change of binding energy between faces includes that of their potentials, and spectra wouldn't show it as it stands. Members can differ in their site and coverage, and their own records have the known errors."], "members": [{"member": "NH₃", "note": "1s of N in NH2, bonded to 2 H, and to 2 Ru of the surface", "r²SCAN": 397.93, "RPBE": 398.02, "PBEsol": 398.11}, {"member": "N₂H₄", "note": "1s of N in H3N2, bonded to H and N, and to 2 Ru of the surface", "r²SCAN": 399.32, "RPBE": 399.38, "PBEsol": 399.52}], "agreement": {"margin": 0.1, "all methods": {"on_each_member's_sign": {"agree": 2, "disagree": 0}, "on_each_pair's_order": {"agree": 1, "disagree": 0}}, "RPBE against r²SCAN": {"on_each_member's_sign": {"agree": 2, "disagree": 0}, "on_each_pair's_order": {"agree": 1, "disagree": 0}, "mean_difference": 0.075, "mean_absolute_difference_as_percent_of_the_mean_size": 0.0, "mean_absolute_difference_in_changes_between_members_as_percent_of_their_mean_size": 2.2}, "PBEsol against r²SCAN": {"on_each_member's_sign": {"agree": 2, "disagree": 0}, "on_each_pair's_order": {"agree": 1, "disagree": 0}, "mean_difference": 0.19, "mean_absolute_difference_as_percent_of_the_mean_size": 0.0, "mean_absolute_difference_in_changes_between_members_as_percent_of_their_mean_size": 1.4}}}]}